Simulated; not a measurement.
{"formula": "Ba3Cu2Sc2O5S2", "space_group": "I4/mmm", "property": "Seebeck coefficient against doping and temperature", "of": {"carriers": "holes"}, "method": {"name": "Boltzmann equation at a constant relaxation time, on HSE06's bands with spin–orbit coupling, as our own script fitted them to its levels and r²SCAN's", "program": "The DFT code and BoltzTraP2 26.3.1", "known_error": "In our only tests with gaps over 1 eV in r²SCAN, on three oxides and TiCoSb, whose gaps reach 2.2 eV, it fell short of all 14 measured coefficients, typically by a third. Our checks add no k-points between the lines that a note describes, so a value can occasionally be off by several times what they show, above all where many bands cross near an edge, as in a supercell."}, "notes": ["Each mass is that of one parabolic band with as many holes and the same conductivity or Seebeck coefficient.", "While one sign of carrier conducts, the coefficient depends on how the relaxation time changes with energy, and not on its length. The second set of values has scattering in proportion to the density of states, which in doped crystals missed measurements by more, nearly always falling short, and sometimes had the wrong sign.", "The highest power factor is sought among the dopings of 10¹⁷ to 10²¹ per cm³ that give the coefficient the carriers' own sign, and leave the Fermi level within 0.5 eV of the gap.", "Doping only moves the Fermi level in the static crystal's bands, which is crude at 10²¹ per cm³. Phonon drag and polarons are left out, and whether the crystal can be so doped or so heated isn't calculated.", "The remaining notes are on the crystal's structure and ground state.", "r²SCAN puts Cu's and Ag's filled d levels too high, so such a compound's gap is typically 0.8 to 1.5 eV too narrow, and can close."], "caution": "Some of these results are doubtful; see the notes after them.", "structure": {"cell": {"a": 4.136, "c": 27.257}, "sites": [["Ba", "2a", 0, 0, 0], ["Ba", "4e", 0, 0, 0.1462], ["Cu", "4d", 0, 0.5, 0.25], ["Sc", "4e", 0, 0, 0.4272], ["O", "2b", 0, 0, 0.5], ["O", "8g", 0, 0.5, 0.0832], ["S", "4e", 0, 0, 0.2969]], "relaxed_in": "r²SCAN", "starting_structure": "a calculated one from the Open Quantum Materials Database"}, "values": {"net_doping_per_cm3": [1e+18, 1e+19, 1e+20, 1e+21], "seebeck_coefficient_microvolt_per_K": {"300 K": [600, 401, 204, 41], "600 K": [661, 462, 265, 78], "900 K": [698, 500, 302, 114]}, "seebeck_coefficient_with_scattering_by_density_of_states_microvolt_per_K": {"300 K": [591, 393, 196, 33], "600 K": [650, 452, 254, 56], "900 K": [678, 480, 281, 78]}, "seebeck_coefficient_by_axis_microvolt_per_K": {"a": {"300 K": [600, 401, 204, 41], "600 K": [661, 462, 265, 77], "900 K": [698, 500, 302, 113]}, "c": {"300 K": [null, null, null, null], "600 K": [null, null, null, null], "900 K": [null, null, null, null]}}, "conductivity_over_relaxation_time_1e18_per_ohm_m_s": {"300 K": [0.024, 0.24, 2.4, 21], "600 K": [0.022, 0.22, 2.2, 19], "900 K": [0.02, 0.2, 2.0, 18]}, "conductivity_over_relaxation_time_by_axis_1e18_per_ohm_m_s": {"a": {"300 K": [0.036, 0.36, 3.5, 31], "600 K": [0.033, 0.33, 3.3, 29], "900 K": [0.031, 0.31, 3.0, 26]}, "c": {"300 K": [null, null, null, null], "600 K": [null, null, null, null], "900 K": [null, null, null, null]}}, "fermi_level_below_the_valence_band_top_eV": {"300 K": [-0.13, -0.07, 0.0, 0.16], "600 K": [-0.29, -0.17, -0.05, 0.16], "900 K": [-0.48, -0.3, -0.11, 0.13]}, "conductivity_mass_in_electron_masses": {"300 K": [1.2, 1.2, 1.2, 1.3], "600 K": [1.3, 1.3, 1.3, 1.4], "900 K": [1.4, 1.4, 1.4, 1.6]}, "seebeck_mass_in_electron_masses": {"300 K": [2.3, 2.3, 2.1, 1.4], "600 K": [1.8, 1.8, 1.8, 1.3], "900 K": [1.6, 1.6, 1.6, 1.4]}, "highest_power_factor_over_relaxation_time_1e10_W_per_m_K2_s": {"300 K": 10, "600 K": 19, "900 K": 27}, "doping_at_that_power_factor_per_cm3": {"300 K": 2e+20, "600 K": 3e+20, "900 K": 4e+20}, "seebeck_coefficient_at_that_power_factor_microvolt_per_K": {"300 K": 168, "600 K": 174, "900 K": 176}, "gap_of_these_bands_eV": 2.97}, "ground_state": {"method": "r²SCAN", "program": "dft", "energy_above_hull_meV_per_atom": 27, "magnetic_order": "none"}, "notes_on_the_results": {"notes": ["The bands are r²SCAN's, corrected by a fit to HSE06's own levels at 48 k-points. Near the edges the fit misses a point that is left out of it by about 11 meV, on average.", "The bands have a gap of 2.97 eV, against a gap of 2.00 eV in r²SCAN with spin–orbit coupling.", "The sums count the calculated bands' states within 1.2 eV of the band edges, with BoltzTraP2's limit on the Fermi function's argument (fd._FD_XMAX) set to 60. For the second set, our script finds the mean squared velocity at each energy in bins of 0.005 meV, on up to eight randomly shifted k-meshes.", "BoltzTraP2 interpolated the bands from 169 k-points that symmetry leaves distinct, and misses further points near the edges by about 2 meV. The crystal's lattice planes lie up to 13.6 Å apart, so each k-point near a band edge was put on a line of 12 across the zone, at right angles to those planes. As a check, the sums were repeated with lines of half as many, and with a Fourier series that is smoother from one line to the next, each time with other random shifts. That changes the given tables of Seebeck coefficients and conductivities by 5% or less, with a coefficient's size taken as at least 86 μV/K and at most 500. Any that it changes by over 5%, or doesn't give, is null, as is an axis's coefficient wherever its conductivity is. So is any mass or power factor that rests on one, or itself changes by over 10%, or whose best doping isn't settled. The values along an axis are null wherever it conducts under 2% as well as the best, since the fit's errors of a few meV can exceed the bands' own dispersion along it.", "The values without an axis are for grains of all orientations side by side. It can conduct under 5% as well along c as it does at best, so the coefficient there is of little use."]}, "run_times": {"this_property": ["r²SCAN+SOC single point with band energies, 5 runs (14 atoms, 49 k-points): from 12 s (bands at 16 k-points) to 21 s (bands at 6 k-points) on 16 vCPUs, summing to 77 s.", "Gaussian-process model of a hybrid's correction to the bands, 4 runs: 1 to 2 s each on 4 vCPUs (AMD EPYC), summing to 5 s.", "HSE06+SOC single point with band energies, 4 runs (14 atoms, 25 k-points, light settings): from 57 s (bands at 9 k-points) to 2.5 min (bands at 12 k-points) on 16 vCPUs, summing to 7.0 min.", "r²SCAN+SOC single point with band energies (14 atoms, 49 k-points, bands at 107 k-points): 32 s on 16 vCPUs (Intel Xeon).", "BoltzTraP2, band interpolation and Boltzmann transport, 3 runs (14 atoms, 11 bands): from 15 s (98 irreducible k-points) to 17 s (169 irreducible k-points) on 4 vCPUs (Intel Xeon), summing to 48 s.", "Together these used 2.4 vCPU-hours."]}}